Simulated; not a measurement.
{"material": "amorphous Ge₂Sc₂O₇ on 4H-SiC", "family": "amorphous insulators on GaN and silicon carbide", "design": {"channel": "4H-SiC", "host": "Ge", "guest": "Sc", "share": 0.5, "nitrogen": 0}, "what": "one cell of amorphous Ge₂Sc₂O₇", "formula": "Sc20Ge20O70", "method": "Quenched from the melt with the learned potential PET-MAD, which also gave the vibrations, and relaxed with its cell in r²SCAN (our DFT code). The gap with vibrations is from one snapshot, so its difference from the gap at rest is noisy. A gap is at Γ. It passes over one filled level for every 20 anions, and up to as many empty ones that are spread over fewer than ten atoms. The optical permittivity is from r²SCAN in VASP.", "check_against_measurements": {"summary": "Barriers for holes were compared with 18 photoemission values from three groups, mostly of simple oxides on GaN. A change of insulator within one group's values was 0.63 eV off, against 1.03 eV for predicting no change, but among the metal oxides alone it was hardly better than predicting no change. Barriers for electrons failed the same check (1.6 eV off, no better than no change), and oxynitrides, the interface's own dipole and the other properties are unchecked.", "properties": {"barrier for holes": {"bar": "missed, with an error in a change of 0.63 eV, where 0.5 was allowed and predicting no change gives 1.03", "least_change_taken_as_resolved": "0.65 eV"}}, "failed": {"barrier for electrons": "an error in a change of 1.63 eV, against a bar of 0.50 and 1.60 for predicting no change"}}, "known_limit": "Against 12 measured cases on GaN and SiC, ten of this method's conduction edges were within about 0.8 eV, as often high as low. MgO's was about 3 eV too low, and that of an oxide of Al and Ti 1.5 eV too high. So a change in the barrier for electrons between insulators was no better than predicting none.", "caveats": ["By our own rule, a cell is partly crystallised if its cations' strongest Bragg peak is over half a perfect crystal's. Glassy ones have 0.15 to 0.4 of it, and some lie between.", "The hybrid's gaps of these glasses can miss those of real films by about 2 eV either way. Silica's is 9.9 eV against a measured 8.9 (Afanas'ev and Stesmans, 2000), and MgO's barriers on GaN are 2.3 eV for holes and 0.1 for electrons, against a measured 1.2 and 2.8 (Supardan and colleagues, 2019)."], "quench_ps": 14.4, "partly_crystallised": false, "density_g_cm3": 3.874, "optical_permittivity_zz": 3.475, "gap_ev": {"r2scan": 3.725, "hse06": 4.861, "dielectric_dependent_pbe0": 5.995, "dielectric_dependent_pbe0_with_vibrations": 5.567}, "cations": {"Ge": {"anions_around": 4.35, "median_bond_angstrom": 1.772}, "Sc": {"anions_around": 5.85, "median_bond_angstrom": 2.123}}, "largest_force_left_ev_angstrom": 0.051, "structure_from_learned_potential": {"lattice_angstrom": [[11.516, 0.0, 0.0], [0.0, 11.516, 0.0], [0.0, 0.0, 11.516]], "sites_fractional": [["O", 0.5146, 0.8451, 0.9658], ["Ge", 0.0238, 0.7425, 0.6056], ["O", 0.2268, 0.4165, 0.9003], ["O", 0.2552, 0.0862, 0.8302], ["Ge", 0.2644, 0.7145, 0.7588], ["O", 0.8895, 0.2543, 0.0339], ["Ge", 0.4492, 0.2734, 0.1197], ["O", 0.8078, 0.4848, 0.6432], ["O", 0.3061, 0.6472, 0.2925], ["Sc", 0.9097, 0.493, 0.0411], ["O", 0.9593, 0.6578, 0.0617], ["Sc", 0.4573, 0.559, 0.3691], ["O", 0.5329, 0.8121, 0.6905], ["Sc", 0.665, 0.8061, 0.8785], ["O", 0.6234, 0.6348, 0.6059], ["O", 0.9589, 0.1515, 0.5507], ["O", 0.1455, 0.7861, 0.1817], ["Sc", 0.1069, 0.4823, 0.7997], ["Ge", 0.2116, 0.5188, 0.2648], ["O", 0.9271, 0.5202, 0.8564], ["O", 0.6116, 0.4526, 0.3984], ["Ge", 0.0258, 0.9804, 0.0541], ["Ge", 0.3651, 0.8637, 0.9721], ["O", 0.8553, 0.5018, 0.2183], ["Sc", 0.6687, 0.4519, 0.2294], ["O", 0.0107, 0.077, 0.9274], ["O", 0.9555, 0.9798, 0.7365], ["O", 0.9725, 0.2928, 0.7837], ["Ge", 0.9303, 0.4971, 0.5542], ["Sc", 0.2849, 0.2731, 0.3544], ["O", 0.6728, 0.5079, 0.814], ["O", 0.6227, 0.3152, 0.6495], ["Sc", 0.7142, 0.7904, 0.6128], ["O", 0.3981, 0.6261, 0.767], ["O", 0.1809, 0.6331, 0.8626], ["Sc", 0.5708, 0.8309, 0.3532], ["O", 0.6363, 0.9075, 0.4987], ["Sc", 0.6319, 0.4636, 0.5656], ["O", 0.4414, 0.5156, 0.5606], ["Sc", 0.5506, 0.7125, 0.1089], ["O", 0.8663, 0.5673, 0.4405], ["Ge", 0.8064, 0.5659, 0.7785], ["Sc", 0.3006, 0.1309, 0.6528], ["O", 0.3663, 0.3952, 0.0663], ["O", 0.0508, 0.3966, 0.0378], ["O", 0.5438, 0.3439, 0.8979], ["O", 0.4816, 0.1338, 0.7285], ["Sc", 0.261, 0.8869, 0.5131], ["Sc", 0.0332, 0.2413, 0.1438], ["O", 0.1619, 0.9982, 0.6221], ["O", 0.55, 0.5783, 0.2218], ["O", 0.2457, 0.8869, 0.3426], ["O", 0.3894, 0.2093, 0.2413], ["Ge", 0.2967, 0.7895, 0.2296], ["O", 0.1949, 0.2248, 0.0321], ["O", 0.0819, 0.0698, 0.1608], ["O", 0.4352, 0.176, 0.9995], ["O", 0.7964, 0.139, 0.8299], ["O", 0.6767, 0.787, 0.2272], ["O", 0.7048, 0.9383, 0.727], ["O", 0.3211, 0.7478, 0.0615], ["O", 0.4798, 0.7165, 0.4553], ["O", 0.7982, 0.9075, 0.9357], ["Ge", 0.8223, 0.9897, 0.8116], ["O", 0.0065, 0.3707, 0.5441], ["O", 0.929, 0.9095, 0.1463], ["Ge", 0.528, 0.2759, 0.7561], ["Sc", 0.126, 0.7011, 0.0301], ["Ge", 0.9391, 0.5907, 0.3062], ["O", 0.1595, 0.1693, 0.4108], ["O", 0.346, 0.2815, 0.532], ["O", 0.1692, 0.2411, 0.674], ["O", 0.3142, 0.4493, 0.3611], ["O", 0.1769, 0.3564, 0.2186], ["O", 0.0818, 0.5521, 0.3418], ["Ge", 0.2072, 0.3894, 0.0562], ["Sc", 0.9945, 0.9722, 0.5644], ["Ge", 0.0274, 0.2544, 0.6429], ["Sc", 0.3881, 0.48, 0.8877], ["O", 0.3021, 0.9853, 0.0388], ["O", 0.921, 0.7388, 0.2878], ["O", 0.3865, 0.9993, 0.561], ["O", 0.5847, 0.3276, 0.1491], ["O", 0.0908, 0.8745, 0.963], ["O", 0.9471, 0.243, 0.2956], ["O", 0.5123, 0.5636, 0.9823], ["O", 0.3983, 0.3644, 0.744], ["O", 0.9774, 0.0043, 0.3907], ["Ge", 0.3334, 0.4118, 0.6093], ["Ge", 0.0125, 0.1538, 0.3929], ["Ge", 0.2948, 0.125, 0.9737], ["Sc", 0.1265, 0.9588, 0.8059], ["O", 0.4482, 0.8268, 0.2271], ["O", 0.3122, 0.7405, 0.6097], ["O", 0.295, 0.8495, 0.8334], ["O", 0.8911, 0.8146, 0.5829], ["O", 0.2116, 0.4838, 0.6594], ["O", 0.736, 0.4605, 0.0474], ["Ge", 0.6245, 0.4661, 0.9518], ["Ge", 0.9174, 0.2014, 0.8989], ["O", 0.1994, 0.5477, 0.1113], ["O", 0.7824, 0.7141, 0.767], ["Ge", 0.4691, 0.6823, 0.6173], ["Sc", 0.0452, 0.8678, 0.2981], ["Sc", 0.5415, 0.9793, 0.6326], ["Sc", 0.8247, 0.7728, 0.1258], ["O", 0.7008, 0.7096, 0.0134], ["O", 0.0142, 0.5948, 0.6379], ["O", 0.1141, 0.7889, 0.7198], ["O", 0.0878, 0.8136, 0.4859]]}, "structure_after_r2scan": {"lattice_angstrom": [[11.394, 0.538, 0.06], [0.538, 11.555, -0.164], [0.06, -0.164, 11.33]], "sites_fractional": [["O", 0.5097, 0.8296, 0.9624], ["Ge", 0.0231, 0.7462, 0.6007], ["O", 0.2181, 0.4149, 0.9035], ["O", 0.2576, 0.0875, 0.8278], ["Ge", 0.2651, 0.7123, 0.7491], ["O", 0.8849, 0.2399, 0.0579], ["Ge", 0.4571, 0.27, 0.1165], ["O", 0.8193, 0.4716, 0.6315], ["O", 0.3048, 0.6437, 0.2911], ["Sc", 0.9054, 0.5102, 0.0336], ["O", 0.9587, 0.6697, 0.0522], ["Sc", 0.4642, 0.5544, 0.3649], ["O", 0.5374, 0.8103, 0.6888], ["Sc", 0.6594, 0.793, 0.8667], ["O", 0.6324, 0.6258, 0.5973], ["O", 0.9557, 0.1664, 0.5622], ["O", 0.141, 0.7881, 0.1819], ["Sc", 0.1168, 0.4741, 0.7802], ["Ge", 0.2109, 0.5204, 0.2713], ["O", 0.9376, 0.5137, 0.8447], ["O", 0.6257, 0.4406, 0.3897], ["Ge", 0.0305, 0.9851, 0.0602], ["Ge", 0.3578, 0.8536, 0.9684], ["O", 0.8537, 0.5221, 0.2125], ["Sc", 0.6827, 0.4403, 0.2197], ["O", 0.0176, 0.0798, 0.9322], ["O", 0.9444, 0.9772, 0.7479], ["O", 0.9212, 0.278, 0.7912], ["Ge", 0.9368, 0.5045, 0.5396], ["Sc", 0.29, 0.2764, 0.3612], ["O", 0.6758, 0.4951, 0.806], ["O", 0.6227, 0.3008, 0.6333], ["Sc", 0.7155, 0.7796, 0.6012], ["O", 0.4105, 0.6322, 0.7621], ["O", 0.2029, 0.6268, 0.8627], ["Sc", 0.5646, 0.8281, 0.3444], ["O", 0.6294, 0.9012, 0.4932], ["Sc", 0.6446, 0.4499, 0.56], ["O", 0.4573, 0.5129, 0.5545], ["Sc", 0.5584, 0.7008, 0.1002], ["O", 0.8576, 0.5896, 0.4408], ["Ge", 0.8064, 0.5513, 0.7709], ["Sc", 0.2896, 0.1451, 0.6556], ["O", 0.3625, 0.39, 0.0649], ["O", 0.0402, 0.3944, 0.052], ["O", 0.5907, 0.3032, 0.8941], ["O", 0.4757, 0.1399, 0.7222], ["Sc", 0.2548, 0.8943, 0.5137], ["Sc", 0.0327, 0.2446, 0.1532], ["O", 0.1463, 0.0066, 0.6301], ["O", 0.5616, 0.5757, 0.2194], ["O", 0.2418, 0.8911, 0.3419], ["O", 0.4055, 0.2136, 0.2458], ["Ge", 0.2922, 0.7849, 0.2293], ["O", 0.1977, 0.2233, 0.0421], ["O", 0.0841, 0.0679, 0.1728], ["O", 0.4419, 0.1652, 0.9984], ["O", 0.7739, 0.1225, 0.8681], ["O", 0.6727, 0.7903, 0.2116], ["O", 0.6976, 0.9322, 0.7305], ["O", 0.3179, 0.7372, 0.0521], ["O", 0.4851, 0.7141, 0.4484], ["O", 0.7885, 0.887, 0.9396], ["Ge", 0.8088, 0.9781, 0.8225], ["O", 0.0219, 0.375, 0.5498], ["O", 0.9229, 0.9249, 0.1426], ["Ge", 0.5383, 0.2703, 0.7527], ["Sc", 0.1258, 0.7018, 0.0264], ["Ge", 0.9305, 0.6106, 0.3032], ["O", 0.172, 0.1722, 0.4313], ["O", 0.3429, 0.2871, 0.5462], ["O", 0.1495, 0.2768, 0.7117], ["O", 0.3197, 0.4505, 0.3678], ["O", 0.1807, 0.3615, 0.2289], ["O", 0.0748, 0.563, 0.3488], ["Ge", 0.2005, 0.3858, 0.06], ["Sc", 0.9804, 0.9809, 0.5721], ["Ge", 0.0088, 0.2668, 0.6621], ["Sc", 0.3637, 0.5099, 0.8993], ["O", 0.3003, 0.9837, 0.0374], ["O", 0.9123, 0.758, 0.2834], ["O", 0.3743, 0.0037, 0.5659], ["O", 0.5903, 0.3252, 0.1375], ["O", 0.0948, 0.8732, 0.964], ["O", 0.956, 0.2615, 0.3141], ["O", 0.5123, 0.5449, 0.9795], ["O", 0.416, 0.3845, 0.7565], ["O", 0.9809, 0.0222, 0.3986], ["Ge", 0.3544, 0.423, 0.6136], ["Ge", 0.0232, 0.1657, 0.4089], ["Ge", 0.3015, 0.1217, 0.9731], ["Sc", 0.1261, 0.963, 0.8084], ["O", 0.4414, 0.8164, 0.2188], ["O", 0.3169, 0.7453, 0.6021], ["O", 0.2908, 0.8482, 0.8271], ["O", 0.8859, 0.8247, 0.582], ["O", 0.2297, 0.5105, 0.6554], ["O", 0.7455, 0.4472, 0.0357], ["Ge", 0.6291, 0.4407, 0.9422], ["Ge", 0.8966, 0.1915, 0.9149], ["O", 0.1909, 0.5458, 0.1145], ["O", 0.7836, 0.7001, 0.7543], ["Ge", 0.4777, 0.6834, 0.6136], ["Sc", 0.0333, 0.8797, 0.2964], ["Sc", 0.5347, 0.9786, 0.6321], ["Sc", 0.8195, 0.7915, 0.1041], ["O", 0.7086, 0.6923, 0.9993], ["O", 0.0138, 0.5996, 0.6277], ["O", 0.1118, 0.784, 0.7201], ["O", 0.0853, 0.8214, 0.4861]]}, "run_times": ["r²SCAN and HSE06 on the channel's crystal in our DFT code (8 atoms): 8 s on 16 vCPUs (Intel Xeon).", "melt, quench and vibrations of the glass with PET-MAD, 6 runs (110 atoms): 2,510 to 2,590 s each on 4 vCPUs (AMD EPYC).", "r²SCAN relaxation of the glass in our DFT code, 6 runs (110 atoms): 174 to 908 s each on 16 vCPUs (AMD EPYC, Intel Xeon).", "levels of the glass in our DFT code, once with HSE06 and twice with dielectric-dependent PBE0, 6 runs (110 atoms): 329 to 1,428 s each on 16 vCPUs (AMD EPYC).", "melt and quench of the insulator on the channel with PET-MAD, 10 runs (279 atoms): 670 to 2,472 s each on 16 vCPUs (AMD EPYC, Intel Xeon).", "r²SCAN relaxation of the stack in our DFT code, 10 runs (375 atoms): 186 to 394 s each on 16 vCPUs (AMD EPYC, Intel Xeon)."]}